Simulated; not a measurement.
{"formula": "In7Te10", "space_group": "R32", "property": "Raman spectrum", "method": {"name": "harmonic modes at Γ, from force constants by displacements in r²SCAN+rVV10, and Born charges and Raman tensors by perturbation theory in r²SCAN, with Placzek's formula for a powder's areas at 532 nm and 300 K, off resonance", "program": "The DFT code, with our own scripts for the modes, their symmetries and their areas", "known_error": "In our tests on 40 insulators, half of 110 measured Raman lines were met within 1.4%, and nine in ten within 7%; the line of largest area was the one that is measured strongest in 8 of 10 crystals (whose spectra we took from memory), and no efficiency was set against a measured one."}, "notes": ["Strongest means of largest area. Widths aren't calculated, and a narrow line may stand taller.", "Only a few kinds of bond are examined in naming a mode's motion, so it may also stretch others.", "Polar modes are given at their transverse frequencies, with only the Raman area that is scattered within about 15 cm⁻¹ of those. Their longitudinal and oblique waves scatter at other frequencies, and are left out of the lines, the total and the shares.", "Stability away from Γ wasn't calculated.", "The values leave out spin–orbit coupling.", "The remaining notes are on the crystal's structure and ground state.", "The gap in r²SCAN+rVV10 is typically 20 to 30% too narrow, by our tests.", "With spin–orbit coupling a gap in r²SCAN+rVV10 is usually too narrow, so it needn't be nearer the real one than the gap without."], "caution": "Some of these results are doubtful; see the notes after them.", "values": {"lines_allowed_by_symmetry": 49, "strongest_line_cm-1": 129, "strongest_line_percent_of_area": 26, "strongest_line_efficiency_1e-9_per_cm_per_sr": 9000, "total_efficiency_1e-9_per_cm_per_sr": 35000, "lines": [{"frequency_cm-1": 27, "symmetry": "E", "area_percent_of_strongest": null, "kinetic_energy_and_motion": "Te 78%, In 22%"}, {"frequency_cm-1": 28, "symmetry": "A1", "area_percent_of_strongest": null, "kinetic_energy_and_motion": "Te 61%, In 39%"}, {"frequency_cm-1": 33, "symmetry": "E", "area_percent_of_strongest": null, "kinetic_energy_and_motion": "Te 64%, In 36%"}, {"frequency_cm-1": 36, "symmetry": "E", "area_percent_of_strongest": null, "kinetic_energy_and_motion": "Te 73%, In 27%"}, {"frequency_cm-1": 38, "symmetry": "E", "area_percent_of_strongest": null, "kinetic_energy_and_motion": "Te 58%, In 42%"}, {"frequency_cm-1": 40, "symmetry": "E", "area_percent_of_strongest": null, "kinetic_energy_and_motion": "Te 69%, In 31%"}, {"frequency_cm-1": 43, "symmetry": "A1", "area_percent_of_strongest": null, "kinetic_energy_and_motion": "Te 61%, In 39%"}, {"frequency_cm-1": 44, "symmetry": "E", "area_percent_of_strongest": null, "kinetic_energy_and_motion": "Te 51%, In 49%"}, {"frequency_cm-1": 46, "symmetry": "E", "area_percent_of_strongest": null, "kinetic_energy_and_motion": "Te 58%, In 42%"}, {"frequency_cm-1": 49, "symmetry": "E", "area_percent_of_strongest": null, "kinetic_energy_and_motion": "Te 54%, In 46%"}, {"frequency_cm-1": 52, "symmetry": "E", "area_percent_of_strongest": 2, "kinetic_energy_and_motion": "Te 61%, In 39%"}, {"frequency_cm-1": 52, "symmetry": "E", "area_percent_of_strongest": 2, "kinetic_energy_and_motion": "Te 53%, In 47%"}, {"frequency_cm-1": 53, "symmetry": "A1", "area_percent_of_strongest": 35, "kinetic_energy_and_motion": "Te 52%, In 48%"}, {"frequency_cm-1": 57, "symmetry": "E", "area_percent_of_strongest": "<1", "kinetic_energy_and_motion": "Te 53%, In 47%"}, {"frequency_cm-1": 58, "symmetry": "A1", "area_percent_of_strongest": 7, "kinetic_energy_and_motion": "Te 63%, In 37%"}, {"frequency_cm-1": 62, "symmetry": "E", "area_percent_of_strongest": 6, "kinetic_energy_and_motion": "In 51%, Te 49%"}, {"frequency_cm-1": 65, "symmetry": "E", "area_percent_of_strongest": 14, "kinetic_energy_and_motion": "Te 59%, In 41%"}, {"frequency_cm-1": 66, "symmetry": "E", "area_percent_of_strongest": 7, "kinetic_energy_and_motion": "Te 65%, In 35%"}, {"frequency_cm-1": 71, "symmetry": "A1", "area_percent_of_strongest": 18, "kinetic_energy_and_motion": "Te 62%, In 38%"}, {"frequency_cm-1": 77, "symmetry": "A1", "area_percent_of_strongest": 9, "kinetic_energy_and_motion": "Te 61%, In 39%"}, {"frequency_cm-1": 78, "symmetry": "E", "area_percent_of_strongest": "<1", "kinetic_energy_and_motion": "Te 57%, In 43%"}, {"frequency_cm-1": 102, "symmetry": "A1", "area_percent_of_strongest": 52, "kinetic_energy_and_motion": "Te 86%"}, {"frequency_cm-1": 115, "symmetry": "E", "area_percent_of_strongest": 4, "kinetic_energy_and_motion": "Te 91%"}, {"frequency_cm-1": 118, "symmetry": "A1", "area_percent_of_strongest": 67, "kinetic_energy_and_motion": "Te 95%"}, {"frequency_cm-1": 119, "symmetry": "E", "area_percent_of_strongest": 4, "kinetic_energy_and_motion": "Te 96%"}, {"frequency_cm-1": 120, "symmetry": "E", "area_percent_of_strongest": 4, "kinetic_energy_and_motion": "Te 93%"}, {"frequency_cm-1": 125, "symmetry": "E", "area_percent_of_strongest": 7, "kinetic_energy_and_motion": "Te 96%"}, {"frequency_cm-1": 129, "symmetry": "A1", "area_percent_of_strongest": 100, "kinetic_energy_and_motion": "Te 99%"}, {"frequency_cm-1": 133, "symmetry": "E", "area_percent_of_strongest": 4, "kinetic_energy_and_motion": "Te 57%, In 43%; stretches In–Te"}, {"frequency_cm-1": 135, "symmetry": "A1", "area_percent_of_strongest": 11, "kinetic_energy_and_motion": "Te 53%, In 47%; stretches In–Te"}, {"frequency_cm-1": 141, "symmetry": "E", "area_percent_of_strongest": "<1", "kinetic_energy_and_motion": "Te 56%, In 44%; stretches In–Te"}, {"frequency_cm-1": 143, "symmetry": "A1", "area_percent_of_strongest": "<1", "kinetic_energy_and_motion": "Te 50%, In 50%; stretches In–Te"}, {"frequency_cm-1": 146, "symmetry": "E", "area_percent_of_strongest": 1, "kinetic_energy_and_motion": "Te 53%, In 47%; stretches In–Te"}, {"frequency_cm-1": 150, "symmetry": "E", "area_percent_of_strongest": 2, "kinetic_energy_and_motion": "Te 52%, In 48%; stretches In–Te"}, {"frequency_cm-1": 153, "symmetry": "E", "area_percent_of_strongest": "<1", "kinetic_energy_and_motion": "Te 50%, In 50%; stretches In–Te"}, {"frequency_cm-1": 155, "symmetry": "E", "area_percent_of_strongest": 1, "kinetic_energy_and_motion": "Te 53%, In 47%; stretches In–Te"}, {"frequency_cm-1": 156, "symmetry": "A1", "area_percent_of_strongest": "<1", "kinetic_energy_and_motion": "In 62%, Te 38%; stretches In–Te"}, {"frequency_cm-1": 158, "symmetry": "E", "area_percent_of_strongest": "<1", "kinetic_energy_and_motion": "In 51%, Te 49%; stretches In–Te"}, {"frequency_cm-1": 160, "symmetry": "E", "area_percent_of_strongest": 4, "kinetic_energy_and_motion": "In 59%, Te 41%; stretches In–Te"}, {"frequency_cm-1": 161, "symmetry": "E", "area_percent_of_strongest": "<1", "kinetic_energy_and_motion": "In 53%, Te 47%; stretches In–Te"}, {"frequency_cm-1": 168, "symmetry": "E", "area_percent_of_strongest": 1, "kinetic_energy_and_motion": "In 58%, Te 42%; stretches In–Te"}, {"frequency_cm-1": 170, "symmetry": "A1", "area_percent_of_strongest": 6, "kinetic_energy_and_motion": "In 63%, Te 37%; stretches In–Te"}, {"frequency_cm-1": 180, "symmetry": "E", "area_percent_of_strongest": 5, "kinetic_energy_and_motion": "In 59%, Te 41%; stretches In–Te"}, {"frequency_cm-1": 184, "symmetry": "A1", "area_percent_of_strongest": "<1", "kinetic_energy_and_motion": "In 67%, Te 33%; stretches In–Te"}, {"frequency_cm-1": 188, "symmetry": "E", "area_percent_of_strongest": 2, "kinetic_energy_and_motion": "In 56%, Te 44%; stretches In–Te"}, {"frequency_cm-1": 191, "symmetry": "E", "area_percent_of_strongest": "<1", "kinetic_energy_and_motion": "In 62%, Te 38%; stretches In–Te"}, {"frequency_cm-1": 192, "symmetry": "A1", "area_percent_of_strongest": "<1", "kinetic_energy_and_motion": "In 86%"}, {"frequency_cm-1": 194, "symmetry": "E", "area_percent_of_strongest": "<1", "kinetic_energy_and_motion": "In 65%, Te 35%; stretches In–Te"}, {"frequency_cm-1": 198, "symmetry": "A1", "area_percent_of_strongest": 4, "kinetic_energy_and_motion": "In 64%, Te 36%; stretches In–Te"}], "optical_modes_by_where_symmetry_allows_them": {"Raman": "16A1", "infrared": "17A2", "Raman and infrared": "33E"}, "mean_electronic_permittivity": 8.42}, "structure": {"cell": {"a": 14.998, "c": 19.016}, "sites": [["In", "6c", 0, 0, 0.073], ["In", "18f", -0.001, 0.5789, 0.2512], ["In", "18f", 0.0833, 0.8884, 0.2699], ["Te", "6c", 0, 0, 0.3362], ["Te", "9d", 0.402, 0, 0], ["Te", "9e", 0.8366, 0, 0.5], ["Te", "18f", 0.0297, 0.5642, 0.398], ["Te", "18f", 0.0444, 0.1933, 0.1299]], "relaxed_in": "r²SCAN+rVV10", "starting_structure": "a measured one from the Crystallography Open Database"}, "ground_state": {"method": "r²SCAN+rVV10", "program": "dft", "energy_above_hull_meV_per_atom": 0, "magnetic_order": "none"}, "notes_on_the_results": {"notes": ["Its lines under 50 cm⁻¹ aren't counted among the strongest, in the shares or in the efficiencies. They lie close to the laser's own line, and their areas go nearly as the inverse square of an unsure frequency. As calculated, and in percent of the strongest line above 50 cm⁻¹, those areas are 5 at 27, 6 at 28, 6 at 33, 5 at 36, 2 at 38, 43 at 40, 11 at 43, 5 at 44, 3 at 46 and under 1 at 49 cm⁻¹.", "The line at 118 cm⁻¹ is 67% as strong as the strongest, so the calculation's error could make them change places.", "In the vibration at 129 cm⁻¹, with the largest move of an atom taken as 0.1 Å, the first-order changes of length include −0.02 to +0.09 Å for In–Te (2.74 to 2.87 Å long, and changing most at 2.87) and −0.03 Å for In–In (2.78 Å long).", "For the three strongest lines above 50 cm⁻¹, the sites with at least 15% of the kinetic energy are: Te4 (57%), Te5 (22%) and Te3 (19%) in the A1 line at 129 cm⁻¹; Te4 (37%), Te2 (23%) and Te5 (20%) in the A1 line at 118 cm⁻¹; Te5 (78%) in the A1 line at 102 cm⁻¹. An element's sites are numbered in the structure's order.", "With a least direct gap of only 1.37 eV in r²SCAN+rVV10, the Raman strengths are rough, and in our test a gap of 1.2 eV gave ZnO the wrong strongest line. They grow fast as a gap narrows, so any error in the gap shows in them, and a laser of 2.33 eV that is near the real gap, or above it, gives other strengths, by resonance.", "The remaining notes are on the crystal's structure and ground state.", "The ground state's band edges weren't searched for again with spin–orbit coupling, so its gap with that may be too wide."]}, "run_times": {"this_property": ["r²SCAN+rVV10 finite-difference Γ-point phonons with their ground state (34 atoms, 3×3×3 k-mesh): 16 min on 16 vCPUs (AMD EPYC).", "r²SCAN DFPT permittivity and Born charges with their ground state (34 atoms, 3×3×3 k-mesh, further k-points of its own for the field's response): 5.3 min on 16 vCPUs (AMD EPYC).", "r²SCAN DFPT Raman tensors and χ⁽²⁾ with their ground state (34 atoms, 3×3×3 k-mesh, 4×4×4 k-mesh for the density and further k-points of its own for the field's response): 24 min on 16 vCPUs (AMD EPYC).", "Together these used 12 vCPU-hours."]}}